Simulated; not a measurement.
{"formula": "ZnCrVO4", "space_group": "Imma", "property": "magnetic ground state among collinear orders", "method": {"name": "r²SCAN+U (U = 1 eV on Cr and 1 eV on V)", "program": "dft", "known_error": "On oxides and halides with a U in our tests, it told rightly whether a magnet has a net moment or is an antiferromagnet in 158 of 184, missed measured ordered moments by 0.3 μB on average, and gave an order to 10 of 11 that really have none. Its competing phases and elements may have used one too. Put on one zero, their energies agreed within 0.13 meV per atom in nine of ten, but about one magnetic run in fifty ended in another state."}, "notes": ["The moments are spins alone, and a site's is that within a sphere whose radius is about 0.4 of its atom's shortest bond.", "In our tests on oxides, the gap in r²SCAN with a U missed measured ones by 0.5 eV on average, and was about as often too wide as too narrow."], "caution": "Some of these results are doubtful; see the notes after them.", "structure": {"cell": {"a": 5.93, "b": 5.894, "c": 8.392}, "sites": [["Zn", "4e", 0, 0.25, 0.6239], ["Cr", "4c", 0.25, 0.25, 0.25], ["V", "4a", 0, 0, 0], ["O", "8h", 0, 0.0234, 0.2421], ["O", "8i", 0.2299, 0.25, 0.0118]], "relaxed_in": "r²SCAN+U (U = 1 eV on Cr and 1 eV on V)", "starting_structure": "a calculated one from the Alexandria database"}, "values": {"magnetic_order": "ferrimagnetic", "kind_of_order_is_decided_in_this_method": true, "net_moment_μB_per_formula_unit": 1.0, "magnetisation_T": 0.16, "site_moments_μB": {"Cr": 2.43, "V": -1.51}, "list_of_orders": [{"order": "the ground state's order (spins opposed in none of the V–V pairs at 2.95 Å, none of the Cr–Cr pairs at 2.96 Å, all of the Cr–V pairs at 2.97 Å and all at 5.12 Å)", "energy_meV_per_magnetic_atom": -31}, {"order": "spins opposed in none of the V–V pairs at 2.95 Å, half of the Cr–Cr pairs at 2.96 Å, 3/4 of the Cr–V pairs at 2.97 Å and half at 5.12 Å", "energy_meV_per_magnetic_atom": -27}, {"order": "spins opposed in none of the V–V pairs at 2.95 Å, half of the Cr–Cr pairs at 2.96 Å, 3/4 of the Cr–V pairs at 2.97 Å and 2/3 at 5.12 Å", "energy_meV_per_magnetic_atom": -27}, {"order": "spins opposed in all of the V–V pairs at 2.95 Å, all of the Cr–Cr pairs at 2.96 Å, half of the Cr–V pairs at 2.97 Å and half at 5.12 Å", "energy_meV_per_magnetic_atom": -11.8}, {"order": "parallel spins", "energy_meV_per_magnetic_atom": 0}]}, "ground_state": {"method": "r²SCAN+U", "program": "dft", "energy_above_hull_meV_per_atom": 5}, "notes_on_the_results": {"notes": ["By their coarse meshes of k-points, the list's energies can be several meV off.", "Spins are opposed in all of the Cr–V pairs at 2.96 Å and in none of the Cr–Cr pairs at 2.97 Å.", "This is the lowest state found from 15 collinear starts. The list's distances and energies, per Cr or V atom, are from rougher runs with fewer k-points, on the structure relaxed from parallel spins. With the two compared states relaxed and with the full k-points, this state lies 34 meV per Cr or V atom below parallel spins. The list leaves out further states, from −21 up.", "The electrons with a U may settle in several states, and this is the lowest that a search found in this cell. The orbitals with a U have less symmetry than the starting structure, and the atoms were free to follow. A run that starts from free atoms' orbitals, with high parallel spins, ends instead in another insulating state. That lies 4 meV per atom above the lowest state that a search of the orbitals finds, with both on a starting guess that a learned potential had relaxed and DFT hadn't."]}}